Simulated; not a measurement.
{"formula": "NaSc3Cl8", "space_group": "R-3m", "property": "plasma frequency and Fermi velocity", "method": {"name": "r²SCAN+rVV10", "program": "The DFT code and BoltzTraP2 26.3.1", "known_error": "In our tests on 28 metals, its plasma frequencies missed the measured ones by 13% in the median and were mostly too high, most of all in the magnets Fe and FeSn, at 1.7 and 2.6 times the measured."}, "notes": ["BoltzTraP2 interpolated the bands from 319 irreducible k-points. The sums over the Fermi surface are at 300 K, without spin–orbit coupling. The plasma frequency is Drude's, unscreened. All electrons are taken to have one mean free path λ, which isn't calculated. Correlations that make electrons heavier are left out.", "These are the figures of the magnetic order that is given, and can change much with that order.", "The remaining notes are on the crystal's structure and ground state.", "Without a U, r²SCAN+rVV10 can turn an insulating oxide or halide with moments into a metal.", "r²SCAN+rVV10 can give a metal moments that are too large, or that the real one lacks, and can choose the wrong order."], "caution": "Some of these results are doubtful; see the notes after them.", "values": {"plasma_frequency_eV": 1.68, "rms_fermi_velocity_1e5_m_per_s": 3.22, "resistivity_times_mean_free_path_1e-16_ohm_m2": 57.1, "lowest_plasma_frequency_eV": 0.06, "highest_plasma_frequency_eV": 2.05, "resistivity_times_mean_free_path_along_best_axis_1e-16_ohm_m2": 38.1, "resistivity_times_mean_free_path_along_worst_axis_1e-16_ohm_m2": null}, "structure": {"cell": {"a": 7.428, "c": 17.766}, "sites": [["Na", "3a", 0, 0, 0], ["Sc", "9e", 0.5, 0, 0], ["Cl", "6c", 0, 0, 0.2504], ["Cl", "18h", 0.1591, 0.8409, 0.5856]], "relaxed_in": "r²SCAN+rVV10", "starting_structure": "a calculated one from the Alexandria database"}, "ground_state": {"method": "r²SCAN+rVV10", "program": "dft", "energy_above_hull_meV_per_atom": 20, "magnetic_order": "antiferromagnetic", "kind_of_order_is_decided_in_this_method": false}, "notes_on_the_results": {"notes": ["The plasma frequency is 2.05 eV in the ab plane and 0.06 along c, with a root mean square of 1.68. On their own k-mesh, these sums have 0.24 states per eV and atom at the Fermi level.", "The resistivity times λ is 38.1 × 10⁻¹⁶ Ω m² in the ab plane and 45000 along c, with a harmonic mean of 57.1. A product of over 999 isn't given as a value, since it is only rough, and the k-mesh's noise can make it far too low.", "A plasma frequency under 0.2 eV may be mostly the k-mesh's noise.", "The remaining notes are on the crystal's structure and ground state.", "The crystal's relaxation began in space group C2/m with 12 atoms in the primitive cell, and ended within 0.03 Å of the higher symmetry of space group R-3m.", "The magnetic order is undecided, since the lowest states are too close to rank with confidence."]}, "run_times": {"this_property": ["r²SCAN+rVV10 single point with band energies, 5 runs (24 atoms, 192 k-points, spin-polarised): from 1.8 min (bands at 115 k-points) to 3.8 min (bands at 320 k-points) on 16 vCPUs (Intel Xeon), summing to 15 min.", "BoltzTraP2, band interpolation and Boltzmann transport, 3 runs (24 atoms, 12 bands): from 4 s (50 irreducible k-points) to 6 s (319 irreducible k-points) on 4 vCPUs (AMD EPYC), summing to 14 s.", "Together these used 4.0 vCPU-hours."]}}